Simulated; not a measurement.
{"formula": "Ta3N5", "space_group": "Cmcm", "property": "electric field gradients and quadrupole couplings", "method": {"name": "r²SCAN", "program": "dft", "known_error": "In our tests on 74 crystals, 83 quadrupole couplings of various elements lay typically 10% from the measured ones, and within 25% four times in five, though small ones can be far off."}, "notes": ["The gradients are for atoms at rest. Vzz is the tensor's principal value of largest size. A coupling is the size of eQVzz/h, for the isotope's tabulated quadrupole moment Q (Stone, IAEA, INDC(NDS)-0833, 2021). A site's number counts its element's sites in the structure's order.", "Spin–orbit coupling is left out, which can move the gradients at and beside Ta. In our tests it moved some heavy elements' by next to nothing, and Bi's in Bi₂Se₃ by over half.", "The remaining notes are on the crystal's structure and ground state.", "The gap in r²SCAN is typically 20 to 30% too narrow, by our tests."], "caution": "Some of these results are doubtful; see the notes after them.", "structure": {"cell": {"a": 3.873, "b": 10.261, "c": 10.296}, "sites": [["Ta", "4c", 0, 0.1968, 0.25], ["Ta", "8f", 0, 0.1333, 0.56], ["N", "4c", 0, 0.763, 0.25], ["N", "8f", 0, 0.047, 0.1188], ["N", "8f", 0, 0.3079, 0.0741]], "relaxed_in": "r²SCAN", "starting_structure": "a measured one from the Crystallography Open Database"}, "values": {"sites": {"Ta1": {"Vzz_1e21_V_per_m2": -9.82, "asymmetry": 0.15, "isotope": "181Ta", "quadrupole_coupling_size_MHz": 752, "highest_NQR_line_MHz": 161}, "Ta2": {"Vzz_1e21_V_per_m2": 11.6, "asymmetry": 0.55, "isotope": "181Ta", "quadrupole_coupling_size_MHz": 886, "highest_NQR_line_MHz": 184}, "N1": {"Vzz_1e21_V_per_m2": 0.73, "asymmetry": 0.01, "Vzz_axis": "along c", "isotope": "14N", "quadrupole_coupling_size_MHz": 0.36, "highest_NQR_line_MHz": 0.272}, "N2": {"Vzz_1e21_V_per_m2": -2.37, "asymmetry": 0.88, "Vzz_axis": "at 33° to its shortest bond (to Ta)", "isotope": "14N", "quadrupole_coupling_size_MHz": 1.17, "highest_NQR_line_MHz": 1.14}, "N3": {"Vzz_1e21_V_per_m2": 0.71, "asymmetry": 0.01, "Vzz_axis": "towards a neighbouring Ta", "isotope": "14N", "quadrupole_coupling_size_MHz": 0.353, "highest_NQR_line_MHz": 0.266}}}, "ground_state": {"method": "r²SCAN", "program": "dft", "energy_above_hull_meV_per_atom": 0, "magnetic_order": "none"}, "notes_on_the_results": {"notes": ["By Löwdin's projections, N1's p orbital along the axis of Vzz holds 1.42 electrons, and the two across it 1.45 each on average; N2's p orbital along the axis of Vzz holds 1.45 electrons, and the two across it 1.38 each on average; N3's p orbital along the axis of Vzz holds 1.44 electrons, and the two across it 1.43 each on average. These counts move charge from anions to cations, so they compare only between sites with like neighbours, and to about 0.03 electron. So small an imbalance says little about the gradient.", "Where the asymmetry is near 1, Vzz's sign and axis say little."]}, "run_times": {"this_property": ["r²SCAN single point with electric field gradients (16 atoms, 180 k-points): 6 s on 4 vCPUs (AMD EPYC).", "r²SCAN single point (16 atoms, 180 k-points): 9 s on 4 vCPUs (AMD EPYC).", "Together these used 60 vCPU-seconds."]}}